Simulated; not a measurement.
{"formula": "Sr2Cu6P5", "space_group": "I4/mmm", "property": "orbital make-up of the electronic states", "method": {"name": "r²SCAN, with Löwdin's projections of the states", "program": "our DFT code", "known_error": "In our tests on 61 crystals, our DFT code and VASP agreed within 0.05 eV on a centre and 1 point on a share nine times in ten, but another choice of orbitals often changes a share by 10 to 60% of itself, and typically moves a centre by 0.1 eV, or by 0.3 for an early metal's d and 0.7 for a metal's p."}, "notes": ["Our DFT code projects the states on free atoms' orbitals, made orthogonal by Löwdin's method, and our own script averages over energy, so counts and shares are approximate.", "A shell's centre is the mean energy of the middle 80% of its filled states, over all its element's atoms, and its marks are the means around their 10% and 90% points. Its count includes its share of the bonds, so a formally empty shell has one too.", "Energies are from the Fermi level, and states are counted down to −12 eV, or −17 for P 3p. A shell may have gaps between its marks, so its centre is a mean and needn't be a level. Weight in a distant band can pull a mark far out, and the centre too.", "Densities of states are of both spins, and are converged to about 5%, except beside narrow peaks and in dips. Those at the Fermi level are averaged over about 0.1 eV, so beside a steep edge they take in its tail.", "The rest of the states lies in shells that aren't named, such as most elements' outer s, or in no orbital, as between the atoms. Most metals' empty p shells aren't projected on, so their neighbours' counts and shares take in part of that weight.", "The empty d shell of Sr is projected on for the shares, and not for the counts.", "The d shell of Sr is wide enough to take in part of the neighbours' states, so its weight at the Fermi level can be too high."], "values": {"filled_shells": {"Cu 3d": {"electrons_per_atom": 9.7, "centre_eV": -3.44, "lower_mark_eV": -4.9, "upper_mark_eV": -2.1}, "P 3p": {"electrons_per_atom": 4.2, "centre_eV": -4.31, "lower_mark_eV": -6.9, "upper_mark_eV": -1.1}}, "states_at_the_fermi_level_per_eV_per_atom": 0.19, "mean_states_per_eV_per_atom_in_ranges_from_the_fermi_level": {"−1.5 to 0 eV": 0.33, "−0.3 to 0 eV": 0.23, "0 to 0.3 eV": 0.16, "0 to 1.5 eV": 0.23}, "shares_at_the_fermi_level_percent": {"P 3p": 51, "Cu 3d": 27, "Sr 4d": 10, "the rest": 11}, "states_at_the_fermi_level_per_eV_per_atom_of_its_element": {"Sr 4d": 0.12, "Cu 3d": 0.11, "P 3p": 0.25}}, "structure": {"cell": {"a": 4.093, "c": 24.529}, "sites": [["Sr", "4e", 0, 0, 0.1488], ["Cu", "4d", 0, 0.5, 0.25], ["Cu", "8g", 0, 0.5, 0.0519], ["P", "2a", 0, 0, 0], ["P", "4e", 0, 0, 0.3016], ["P", "4e", 0, 0, 0.3964]], "relaxed_in": "r²SCAN", "starting_structure": "a measured one from the Crystallography Open Database"}, "ground_state": {"method": "r²SCAN", "program": "our DFT code", "energy_above_hull_meV_per_atom": 13, "magnetic_order": "none"}, "notes_on_the_results": {"notes": ["Within 1.5 eV of the Fermi level the density of states, per eV and atom and averaged over about 0.1 eV, is highest (0.52) at the lower end of that range. Within 1.5 eV of the Fermi level it is lowest (0.13) at +0.65 eV."]}, "run_times": {"this_property": ["Our DFT code, r²SCAN single point with density of states, 2 runs (13 atoms, 9×9×9 k-mesh, 16×16×16 k-mesh for the density of states): 39 to 66 s each on 16 vCPUs.", "Of these, the runs added for the analysis of the shells used 10 vCPU-minutes.", "Of these, the runs added for the analysis of the Fermi level used 18 vCPU-minutes."]}}